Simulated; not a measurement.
{"formula": "BaFe2P2", "space_group": "I4/mmm", "property": "magnetocrystalline anisotropy and orbital moments", "method": {"name": "r²SCAN with spin–orbit coupling, in the projected form, by second variation, summed by tetrahedra", "program": "dft", "known_error": "On 20 ferromagnetic metals in our tests, given their measured structures and orders, it had the measured easy direction for 16 and the anisotropy constant within a factor of two for 10, but another order can reverse its sign. r²SCAN has no unique form for spins that can tilt. On 60 random magnets with small cells, in the DFT code but with smearing, older PAW data and coarser k-meshes, the spin–orbit part in its multicollinear form, which we trust less, differed from the projected form's by a median of 21%, and had the other sign for 6. In the projected form, second variation came within 10% of self-consistent runs for 56 of the 58 of those that had both."}, "notes": ["In the calculated order, spins are opposed in half of the Fe–Fe pairs at 2.76 Å and in all at 3.90 Å. The real crystal's pattern can be another.", "The anisotropy is for 0 K, and includes the dipolar energy. We haven't tested the orbital moments against measurements.", "The remaining notes are on the crystal's structure and ground state.", "In square sheets of Fe in tetrahedra, r²SCAN gives moments that are too large, and often a gap. Real crystals with such sheets are mostly metals, with smaller moments or, as in FeSe and LiFeAs, no magnetic order.", "r²SCAN can give a metal moments that are too large, or that the real one lacks, and can choose the wrong order."], "caution": "The crystal's structure or ground state is in some doubt; see the notes after the results.", "values": {"anisotropy_constant_MJ_per_m3": 0.079, "anisotropy_energy_meV_per_magnetic_atom": 0.024, "easy_axis": "c", "hard_axis": "[1 −1 0]", "direction_is_clear_of_the_k_point_error": true, "orbital_moments_μB": {"spins along c": {"Fe": 0.05}, "spins along [110]": {"Fe": 0.058}}}, "structure": {"cell": {"a": 3.899, "c": 12.69}, "sites": [["Ba", "2a", 0, 0, 0], ["Fe", "4d", 0, 0.5, 0.25], ["P", "4e", 0, 0, 0.3472]], "relaxed_in": "r²SCAN", "starting_structure": "a measured one from the Crystallography Open Database"}, "ground_state": {"method": "r²SCAN", "program": "dft", "energy_above_hull_meV_per_atom": 0, "magnetic_order": "antiferromagnetic"}, "notes_on_the_results": {"notes": ["Spin–orbit coupling is added to the collinear state by second variation. In r²SCAN the spin moments within atomic spheres are Fe ±2.56 μB.", "The easiest direction is c. Spins along [110] cost 0.0239 meV per magnetic atom more, and along [1 −1 0], the hardest, 0.0417. The barrier between the first two is K = 0.079 MJ/m³, to within about 0.002 from the k-points and how they are summed. The order has less symmetry than the crystal, and this is for the domain whose spins are reversed by the shortest step along [1 −1 1] and kept by that along [111].", "In meV per magnetic atom, the energy along [110] less that along c is made of −0.027 from spin–orbit coupling in second variation with smearing, −0.001 from removing the smearing and +0.051 from the dipolar fields between the atoms (without a sample's shape). Half the change in each element's spin–orbit energy is Ba −0.014, Fe −0.018, P +0.007. That splits what two elements cause together equally between them, and would add up to the first part if second order were exact.", "Orbital moments are means over a site's atoms, projected on orthogonalised (Löwdin) atomic orbitals, in second variation, and positive where parallel to the atom's spin.", "The dipolar part is summed over the spin density of the run without spin–orbit coupling. It leaves out each atom's field on itself, taking an atom to be all the points that lie nearest to it. With touching spheres as the atoms, it would be +0.049 meV per magnetic atom, in place of +0.051.", "In its projected form, r²SCAN sees the spin density only along the direction that is being tested, so a tilt of the spins away from that direction has no exchange field.", "The finest k-mesh has 2,048 points. The directions' energies are summed on it by tetrahedra, which have no smearing but converge more slowly with the k-mesh. The density, the spin and orbital moments and the elements' shares have a Gaussian smearing of 0.1 eV. The PAW data and the cutoff, of 561 eV, are the defaults of the DFT code.", "The remaining notes are on the crystal's structure and ground state.", "Its volume ends 5% larger than in the measured structure from which it began, which is beyond the usual error.", "In its magnetic order, a distortion strains the crystal by up to 1.8%, which is averaged out in the structure that is given."]}, "run_times": {"this_property": ["r²SCAN single point (10 atoms, 256 k-points, spin-polarised): 27 s on 4 vCPUs (Intel Xeon).", "NumPy and SciPy, dipolar sum over the spin density: 5 s on 4 vCPUs (Intel Xeon).", "r²SCAN single point with force-theorem magnetic anisotropy, continued from the converged state, 2 runs (10 atoms, 256 k-points, spin-polarised): 1.9 min and 6.9 min (2,048-point k-mesh for the non-self-consistent bands) on 4 vCPUs (Intel Xeon).", "Together these used 38 vCPU-minutes."]}}